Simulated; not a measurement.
{"formula": "CsKCuBr4", "space_group": "P2_1/m", "property": "magnetic ground state among collinear orders", "method": {"name": "r²SCAN+U+rVV10 (U = 3 eV on Cu)", "program": "dft", "known_error": "It can choose the wrong order, or give one to a crystal that really has none, and on three antiferromagnets of divalent Cu in our tests, r²SCAN with a U made the strongest coupling 1.3 to 1.9 times the measured one. Its competing phases and elements may have used any of our builds. Put on one zero, their energies agreed within 0.13 meV per atom in nine of ten, but about one magnetic run in fifty ended in another state."}, "notes": ["The moments are spins alone, and a site's is that within a sphere whose radius is about 0.4 of its atom's shortest bond.", "A label such as Br1 counts that element's sites, in the structure's order.", "In our tests on five chlorides and bromides, the gap in r²SCAN with a U was up to 1.5 eV too narrow."], "caution": "Some of these results are doubtful; see the notes after them.", "values": {"magnetic_order": "antiferromagnetic", "kind_of_order_is_decided_in_this_method": true, "net_moment_μB_per_formula_unit": 0.0, "site_moments_μB": {"Cu": [0.49, -0.49], "Br1": [0.07, -0.07], "Br2": [0.07, -0.07], "Br3": [0.07, -0.07]}, "list_of_orders": [{"order": "the ground state's order (spins opposed in half of the Cu–Cu pairs at 5.96 Å, all at 6.32 Å and half at 6.80 Å)", "energy_meV_per_magnetic_atom": -1.9}, {"order": "spins opposed in half of the Cu–Cu pairs at 5.96 Å, none at 6.32 Å and half at 6.80 Å", "energy_meV_per_magnetic_atom": -1.5}, {"order": "spins opposed in all of the Cu–Cu pairs at 5.96 Å, all at 6.32 Å and none at 6.80 Å", "energy_meV_per_magnetic_atom": -1.1}, {"order": "spins opposed in all of the Cu–Cu pairs at 5.96 Å, all at 6.32 Å and all at 6.80 Å", "energy_meV_per_magnetic_atom": -1.0}, {"order": "parallel spins", "energy_meV_per_magnetic_atom": 0}]}, "structure": {"cell": {"a": 6.325, "b": 7.678, "c": 9.717, "beta": 100.84}, "sites": [["Cs", "2e", 0.2327, 0.25, 0.4136], ["K", "2e", 0.6627, 0.25, 0.9557], ["Cu", "2e", 0.1215, 0.25, 0.7932], ["Br", "2e", 0.1856, 0.25, 0.0424], ["Br", "2e", 0.7897, 0.25, 0.633], ["Br", "4f", 0.2817, 0.5179, 0.7465]], "relaxed_in": "r²SCAN+U+rVV10 (U = 3 eV on Cu)", "starting_structure": "a calculated one from the Alexandria database"}, "ground_state": {"method": "r²SCAN+U+rVV10", "program": "dft", "energy_above_hull_meV_per_atom": 23}, "notes_on_the_results": {"notes": ["By their coarse meshes of k-points, the list's energies can be several meV off.", "Spins are opposed in half of the Cu–Cu pairs at 5.96 Å and in all at 6.32 Å. The spins form (1 1 −2) layers 1.6 to 2.1 Å apart, two up and two down.", "This is the lowest state found from 16 collinear starts. The list's distances and energies, per Cu, are from rougher runs with fewer k-points, on the structure relaxed from parallel spins. With the full k-points, and relaxed only where that promised a gain, this state lies 1.9 meV per Cu below parallel spins. Relaxing this order promised next to no gain, so its structure is the one to which the parallel start relaxed. The list leaves out further states, from −0.5 up.", "The electrons with a U may settle in several states, and this is the lowest that a search found in this cell."]}}